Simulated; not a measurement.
{"formula": "BaIr", "space_group": "P6_3/mmc", "property": "a calculation that gave no result", "of": {"calculation": "magnetocrystalline anisotropy", "settings": {"functional": "r2SCAN", "self-consistent": false}}, "method": {"name": "magnetocrystalline anisotropy, for the crystal as relaxed in r²SCAN+rVV10", "program": "dft"}, "notes": ["The remaining notes are on the crystal's structure and ground state.", "The magnetic orders were compared without spin–orbit coupling, which is strong on Ir, and can change which is lowest.", "r²SCAN+rVV10 can give a metal moments that are too large, or that the real one lacks, and can choose the wrong order."], "structure": {"cell": {"a": 4.372, "c": 17.178}, "sites": [["Ba", "4f", "1/3", "2/3", 0.6264], ["Ir", "2b", 0, 0, 0.25], ["Ir", "2c", "1/3", "2/3", 0.25]], "relaxed_in": "r²SCAN+rVV10", "starting_structure": "a calculated one from the Alexandria database"}, "ground_state": {"method": "r²SCAN+rVV10", "program": "dft", "energy_above_hull_meV_per_atom": 38, "magnetic_order": "ferromagnetic"}, "notes_on_the_results": {"notes": ["The anisotropy is not settled, since the spins' response to spin–orbit coupling could not be solved.", "The remaining notes are on the crystal's structure and ground state.", "Another structure of this formula, one built by analogy with a form of BaPt, in space group P6_3/mmc too but with its atoms arranged differently, lies 17 meV per atom below the crystal."]}, "run_times": {"this_calculation": ["r²SCAN single point with force-theorem magnetic anisotropy, stopped by an error (8 atoms, 243 k-points, spin-polarised): 24 s on 16 vCPUs (AMD EPYC)."]}}